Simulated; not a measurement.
{"formula": "YNi2Sn3", "space_group": "I4/mmm", "property": "optical response and colour of a metal", "method": {"name": "r²SCAN", "program": "dft", "known_error": "In our tests on 21 metals, its reflectance near 633 nm missed the measured one by 4 percentage points in the median, but by 19 to 28 in copper, TiN and AuAl₂, and in an earlier test by 38 in VN."}, "notes": ["The spectrum is that of independent particles, without local fields or spin–orbit coupling. The free electrons' damping isn't calculated, but taken as 0.1 eV. The transitions between bands are smeared by 0.1 eV, and their lifetimes, which would smooth peaks and dips, are left out.", "A reflectance is a flat surface's at normal incidence, and the colour is that of its mirror reflection in daylight. They and ε are means over polarisations. The film is free-standing and has that mean ε, and the sunlight is AM1.5G. The sphere is far smaller than the wavelength, and a value for a range is a mean over photon energy.", "The lowest plasmon is taken as the first energy at which ε₁ rises through zero with an ε₂ under 2, or under 5 if that zero is sharp. The strongest peak of energy loss can lie far higher. Over 8 eV ε₁ often grazes zero, so the plasmon can be many eV wide, and another zero could have counted. Its energy hasn't been tested against measurement."], "structure": {"cell": {"a": 4.39, "c": 25.575}, "sites": [["Y", "4e", 0, 0, 0.1606], ["Ni", "4d", 0, 0.5, 0.25], ["Ni", "4e", 0, 0, 0.3964], ["Sn", "4e", 0, 0, 0.2999], ["Sn", "8g", 0, 0.5, 0.0566]], "relaxed_in": "r²SCAN", "starting_structure": "a guess, made by putting other elements into a structure that a learned potential had relaxed, and scaling its cell"}, "values": {"unscreened_plasma_energy_of_free_electrons_eV": 4.17, "least_unscreened_plasma_energy_over_polarisations_eV": 2.87, "polarisation_of_plasmon_and_onset": "across c", "lowest_plasmon_eV": 14.36, "interband_onset_eV": null, "reflectance_percent": {"450 nm": 48, "550 nm": 49, "633 nm": 51, "650 nm": 50}, "permittivity_at_633_nm": {"ε1": 1.8, "ε2": 19}, "interband_ε2": {"0.5 eV": 76, "0.75 eV": 38, "1 eV": 24, "1.25 eV": 20, "1.5 eV": 20, "2 eV": 18, "3 eV": 15, "5 eV": 8.5}, "colour_CIELAB": {"L*": 75, "a*": 2, "b*": 2, "C*": 3}, "sunlight_absorbed_by_an_opaque_piece_percent": 43, "daylight_through_a_10_nm_film_percent": 27, "width_of_hyperbolic_range_eV": 0.0, "absorption_of_a_small_sphere_in_water_um2_per_um3": {"400 to 700 nm": 15, "700 to 1350 nm": 7.0}, "mean_interband_ε2_from_800_to_2500_nm": 32}, "ground_state": {"method": "r²SCAN", "program": "dft", "energy_above_hull_meV_per_atom": 31, "magnetic_order": "none"}, "notes_on_the_results": {"notes": ["The free electrons' plasma energy is 4.17 eV (4.7 across c and 2.9 along c). The plasmon is given for light polarised across c, where the crystal conducts best. That polarisation's ε₁ first rises through zero at 1.87 eV, but with an ε₂ of 17 that is too damped to count as a plasmon. The lowest zero that is sharp, or has little loss, is the plasmon at 14.36 eV.", "For light polarised across c, the ε₂ of the transitions between bands is already over 1 at 0.3 eV, the lowest energy that is looked at, so no onset is given. A clear window, in which it stays under 1 just above the plasmon, is looked for only where the plasmon lies under 5 eV.", "The absorption of a small sphere of it in water has no strong, clear peak between 0.5 and 5 eV, but rises to 62 μm² per μm³ by 5 eV. The sphere's plasmon needs ε₁ near −3.5 and a small ε₂.", "From 3.05 eV to 3.71 eV, ε₁ is negative for one polarisation and positive for another, and that is the widest of several such stretches. But to count as hyperbolic it has to be larger in size than ε₂ in both, and no such range is 0.05 eV wide. Within that stretch it comes nearest at 3.57 eV, where ε is −2.1 + 12i across c and 3.2 + 17i along c."]}, "run_times": {"this_property": ["r²SCAN single point with independent-particle optics (12 atoms, 256 k-points, 128-point k-mesh for the optics, 193 bands, k·p interpolation between the k-points): 3.1 min on 4 vCPUs (Intel Xeon)."]}}